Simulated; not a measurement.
{"formula": "As2Se3", "space_group": "P-1", "property": "point defect", "of": {"defect": "interstitial As"}, "method": {"name": "r²SCAN+rVV10 supercell at one k-point, searched from several starting structures in PBEsol, corrected for its size, and set against HSE06's band edges", "program": "VASP 6.6.1, with our DFT code for the band edges and the permittivity, and pydefect 0.10.1 for the correction"}, "notes": ["Charges from +3 to −1 were calculated, in a supercell of 60 atoms whose images lie 11.0 Å apart. There, at one mean-value k-point, away from Γ, VASP relaxed 22 defect structures with PBEsol, and then, with r²SCAN+rVV10, the best at each charge that the defect held. A relaxation stops, often at its first step in the second functional, once it is predicted to gain under 4 meV more in the first or 8 meV in the second, and that gain is counted. One that runs out of steps may have up to 50 meV left. The size correction (after Kumagai and Oba) uses a static permittivity of 7.2 to 10.2 by axis.", "The remaining notes are on the crystal's structure and ground state.", "The gap in r²SCAN+rVV10 is typically 20 to 30% too narrow, by our tests."], "caution": "Some of these results are doubtful; see the notes after them.", "structure": {"cell": {"a": 6.063, "b": 9.103, "c": 10.547, "alpha": 102.12, "beta": 102.63, "gamma": 89.73}, "sites": [["As", "2i", 0.0573, 0.1292, 0.1643], ["As", "2i", 0.1786, 0.8173, 0.3373], ["As", "2i", 0.3925, 0.6878, 0.6667], ["As", "2i", 0.3942, 0.3701, 0.8275], ["Se", "2i", 0.0545, 0.2848, 0.8804], ["Se", "2i", 0.0854, 0.0779, 0.3829], ["Se", "2i", 0.2316, 0.3792, 0.2438], ["Se", "2i", 0.2604, 0.4275, 0.6104], ["Se", "2i", 0.3219, 0.7824, 0.8853], ["Se", "2i", 0.4955, 0.881, 0.2551]], "relaxed_in": "r²SCAN+rVV10", "starting_structure": "a guess, made by putting other elements into another crystal's structure, and relaxing or resizing it with learned potentials"}, "values": {"host_band_gap_eV": 1.9, "stable_charges": [1, 0, -1], "transition_levels": [{"charges": "+1/0", "above_valence_band_eV": 0.85, "below_conduction_band_eV": 1.05}, {"charges": "0/-1", "above_valence_band_eV": 0.95, "below_conduction_band_eV": 0.95}], "formation_energy_with_fermi_level_at_valence_band_top_eV": {"+3": 1.27, "+2": 1.19, "+1": 0.71, "0": 1.56, "-1": 2.51}, "formation_energy_with_fermi_level_in_mid_gap_eV": 1.56, "growth_for_these_energies": {"favours_the_defect": "most", "chemical_potentials_from_elements_at_0_K_eV": {"As": -0.07}, "in_equilibrium_with": ["solid As₄Se₄ from the Materials Project"]}, "opposite_growth": {"chemical_potentials_from_elements_at_0_K_eV": {"As": -0.27}, "in_equilibrium_with": ["solid AsSe₂ from Alexandria"], "adds_to_formation_energy_eV": 0.19}, "unpaired_electrons": {"+1": 0, "0": 1, "-1": 0}, "capture_of_a_carrier": {"charge_before": -1, "captures": "hole", "zero_phonon_line_eV": 0.95, "relaxation_energy_eV": 0.18, "mean_phonon_energy_meV": 20, "huang_rhys_factor": 9.3, "classical_barrier_to_nonradiative_capture_eV": 0.82, "emission_peak_if_radiative_eV": 0.77, "emission_width_at_300_K_eV": 0.23}}, "ground_state": {"method": "r²SCAN+rVV10", "program": "our DFT code", "energy_above_hull_meV_per_atom": 21, "magnetic_order": "none"}, "notes_on_the_results": {"notes": ["Aligned by the mean electrostatic potential, HSE06's valence-band top lies 0.22 eV below r²SCAN+rVV10's, and its conduction-band bottom 0.27 eV above r²SCAN+rVV10's, whose gap is 1.41 eV with the supercell's settings. Unless it is said below, a deep level stays put while those edges move, so its depth changes by that edge's shift.", "At a charge of +1, it has 2 Se at 2.38 to 2.51 Å and 1 As at 2.48 Å, and one As atom has moved 1.1 Å away from it. At a charge of 0, with one unpaired electron and 46% of the atoms' spin on one As, it has 1 Se at 2.35 Å and 1 As at 2.46 Å, and one Se atom has moved 1.5 Å away from it. At a charge of −1, it has 1 Se at 2.38 Å and 1 As at 2.41 Å, and one Se atom has moved 1.6 Å away from it.", "At a charge of +3 it or the atoms near it can rearrange, but the best such structure that was found misses being stable by 0.56 eV where it comes nearest: it has 3 Se at 2.48 to 2.55 Å, and one As atom has moved 1.0 Å away from it.", "From its element at 0 K, whatever else that would form, it costs 0.07 eV less.", "At a charge of −1 the defect can capture a hole from the valence-band top, which frees 0.95 eV. The atoms then move, by 4.0 amu^½ Å in mass-weighted distance, and give 0.18 eV to phonons, so the emission peaks at 0.77 eV. Of that relaxation, 0.03 eV is the correction for the cell's size, mostly for the ions' polarisation beyond it. The motion and its forces are only those within the cell. By the forces that set off that motion, the phonons' mean energy is 20 meV, and so the Huang–Rhys factor is 9.3. That makes the band 0.14 eV wide at half its height in the cold, and 0.23 eV at 300 K. The two states' parabolas cross 0.82 eV up, which is the classical barrier to capture without light. Any error in HSE06's gap passes into these energies. Stiff modes rule the phonons' mean energy, so the Huang–Rhys factor is a lower bound. In our tests in GaN, this method's emission peaks were 0.15 to 0.9 eV too low.", "At a charge of +1 and −1 at least one starting structure didn't settle, or rearranged the whole cell, and is left out.", "The size correction reaches 1.7 eV, so the energy at a charge of +3 is less sure. The charge 0 is stable by only 0.05 eV, which is within this method's error, so it may not be stable at all. Each charge's spin was chosen at a k-point that splits degenerate levels, and in PBEsol unless another came close there, so a higher one may be the true one. Only its likeliest places were calculated, so a lower one may have been missed. Only the nearest neighbours are listed, so longer bonds may be left out.", "The remaining notes are on the crystal's structure and ground state.", "The crystal lies 21 meV per atom above another structure of this formula, a measured one (COD 9011471) in space group P2_1/c."], "on_the_method": {"known_error": "This sort of defect wasn't checked systematically, but donors' levels deeper than 0.1 eV were 0.4 eV from measured ones on average, and anion vacancies' 0.6 eV; formation energies were 0.5 eV off for Schottky and Frenkel pairs, nearly all in halides, and a like calculation of neutral oxygen vacancies was 0.8 eV off."}}, "run_times": {"this_property": ["Our DFT code, r²SCAN single point (20 atoms, 24 k-points): 25 s on 4 vCPUs (AMD EPYC).", "Our DFT code, r²SCAN single point (20 atoms, 72 k-points): 20 s on 16 vCPUs (AMD EPYC).", "Our DFT code, r²SCAN single point with band energies, 3 runs (20 atoms, 24 k-points): from 15 s (bands at 15 k-points) to 26 s (bands at 84 k-points) on 16 vCPUs (AMD EPYC), summing to 61 s.", "Our DFT code, HSE06 single point with band energies (20 atoms, 30 k-points, bands at 4 k-points): 6.8 min on 32 vCPUs (Intel Xeon).", "Our DFT code, r²SCAN single point with band energies (20 atoms, 45 k-points, bands at 4 k-points): 17 s on 16 vCPUs (Intel Xeon).", "Our DFT code, r²SCAN DFPT Γ-point phonons, permittivity and Born charges with their ground state (20 atoms, 36 k-points, further k-points of its own for the field's response): 4.5 min on 16 vCPUs (Intel Xeon).", "pydefect, finite-size charge corrections, 25 runs: 2 to 3 s each on 4 vCPUs (AMD EPYC), summing to 61 s.", "Its runs, timed or not, include those on the perfect crystal, and any on an element, but not those behind its hull of competing phases."]}}